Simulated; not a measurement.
{"formula": "Mg2SiO4", "space_group": "Pnma", "property": "point defect", "of": {"defect": "Al on Mg's site", "site": ["Mg", "4c", 0.2232, 0.25, 0.4913]}, "method": {"name": "HSE06 supercell at one k-point, with the atoms held where r²SCAN left them after a search in PBEsol, and corrected for its size", "program": "VASP 6.6.1, with our DFT code for the band gap and the permittivities, and pydefect 0.10.1 for the correction", "known_error": "Twenty donors' levels were 0.13 eV from measured ones on average, but the eight deeper than 0.1 eV were 0.3 off and the worst 1.2."}, "notes": ["Only the nearest neighbours are listed, so longer bonds may be left out.", "The remaining notes are on the crystal's structure and ground state.", "The gap in r²SCAN is typically 20 to 30% too narrow, by our tests."], "caution": "Some of these results are doubtful; see the notes after them.", "structure": {"cell": {"a": 10.184, "b": 5.974, "c": 4.752}, "sites": [["Mg", "4a", 0, 0, 0], ["Mg", "4c", 0.2232, 0.25, 0.4913], ["Si", "4c", 0.4062, 0.25, 0.9259], ["O", "4c", 0.0535, 0.25, 0.7221], ["O", "4c", 0.4085, 0.25, 0.2659], ["O", "8d", 0.163, 0.5326, 0.2764]], "relaxed_in": "r²SCAN", "starting_structure": "a measured one from the Crystallography Open Database"}, "values": {"host_band_gap_eV": 6.7, "stable_charges": [1, 0], "transition_levels": [{"charges": "+1/0", "above_valence_band_eV": 6.58, "below_conduction_band_eV": 0.12, "kind": "shallow donor"}]}, "ground_state": {"method": "r²SCAN", "program": "our DFT code", "energy_above_hull_meV_per_atom": 0, "magnetic_order": "none"}, "notes_on_the_results": {"notes": ["Charges from +1 to −1 were calculated, in a supercell of 112 atoms whose images lie 11.2 Å apart. There, at one mean-value k-point, away from Γ, VASP relaxed ten defect structures with PBEsol, and then, with r²SCAN, the best at each charge that the defect held. A relaxation stops, often at its first step in the second functional, once it is predicted to gain under 4 meV more in the first or 8 meV in the second, and that gain is counted. One that runs out of steps may have up to 50 meV left. The size correction (after Kumagai and Oba) uses a static permittivity of 6.7 to 7.2 by axis. Of two sites it is on the one that is lowest at a charge of +1, by 0.01 eV in PBEsol. Its other charges were started only there, and on another site its levels may differ.", "VASP then ran HSE06 on three of the defect's structures and on the perfect cell, with the atoms held. Those are the states that were stable in r²SCAN or might become so, and the hybrid hasn't tested any other charge. The valence-band top is the perfect cell's highest level, moved by r²SCAN's step from its k-point to the true top, and the gap of 6.7 eV is HSE06's by our DFT code.", "As the Fermi level rises through the gap, the defect's charge goes from +1 to 0. (+1/0) is shallow: no deeper state of its electron was found, and a hydrogen-like model with a calculated band mass of 0.43 free-electron masses binds it by roughly 0.12 eV. No negative state was found to be stable in the gap (though −1 misses by only 0.04 eV).", "Counting from the valence-band top, the study from r²SCAN's energies, in the same gap, has (+1/0) shallow, about 0.12 eV from the conduction-band bottom by a hydrogen-like model.", "At a charge of +1, it has 6 O at 1.92 to 2.05 Å, where Mg had 6 O at 2.05 to 2.21 Å.", "In HSE06 some of the charge is in a band at a charge of 0, so that state is left out.", "At a charge of −1 the extra electrons spread widely from each of the search's usual starting structures that settled in PBEsol, whose conduction band lies too low. So four distorted starting structures were relaxed again at a k-point where that band lies 0.96 eV higher. The lowest structure that kept those electrons localised was relaxed in r²SCAN at the usual k-point, and kept them there too.", "These further numbers aren't settled. A state at a charge of 0 isn't counted, since some of the charge is in a band. If it is counted, then by HSE06's own states, at +1, 0 and −1, the metastable (+1/0) lies 0.02 eV below the conduction-band bottom. The energy of so spread an electron depends on the cell. At its one k-point, the perfect crystal's lowest empty level lies 0.41 eV above the conduction-band bottom, and the electron gains up to 0.11 eV by exchange with itself.", "A shallow level's depth isn't the hybrid's own, since the model takes its mass and permittivity from the study in r²SCAN. HSE06 often makes so wide a gap too narrow, by a few tenths of an eV or, in the widest, by over 2 eV, so levels may lie further from one edge or both than is given, and one just inside the true gap may be missed.", "The remaining notes are on the crystal's structure and ground state.", "Only estimates put some other structures of this formula higher, so one may still be lower. They rest partly on a stored DFT result in ABINIT's r²SCAN, shifted by a fit to the scale of our DFT code's r²SCAN, and partly on structures that a learned potential relaxed, and DFT didn't."]}, "run_times": {"this_property": ["Our DFT code, r²SCAN single point (28 atoms, 36 k-points): 11 s on 4 vCPUs (AMD EPYC).", "Our DFT code, HSE06 single point (28 atoms, 16 k-points): 35 s on 16 vCPUs (AMD EPYC).", "Our DFT code, r²SCAN single point with band energies (28 atoms, 90 k-points, bands at 4 k-points): 19 s on 4 vCPUs (AMD EPYC).", "Our DFT code, r²SCAN DFPT Γ-point phonons, permittivity and Born charges with their ground state (28 atoms, 36 k-points, further k-points of its own for the field's response): 73 s on 16 vCPUs (Intel Xeon).", "pydefect, finite-size charge corrections, 13 runs: 2 to 3 s each on 4 vCPUs (AMD EPYC), summing to 34 s.", "Its runs, timed or not, include those on the perfect crystal, and the semilocal search for the defect's structures."]}}